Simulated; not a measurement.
{"formula": "H14B12O12", "space_group": "P2_1/c", "property": "electric field gradients and quadrupole couplings", "method": {"name": "r²SCAN+rVV10", "program": "dft", "known_error": "In our tests on 74 crystals, 83 quadrupole couplings of various elements lay typically 10% from the measured ones, and within 25% four times in five, though small ones can be far off."}, "notes": ["The gradients are for atoms at rest. Vzz is the tensor's principal value of largest size. A coupling is the size of eQVzz/h, for the isotope's tabulated quadrupole moment Q (Stone, IAEA, INDC(NDS)-0833, 2021). A site's number counts its element's sites in the structure's order.", "Our tests had no ²H. Where water or a CH₃, NH₃ or NH₄ group turns, a measured coupling is an average, and can be far smaller.", "The remaining notes are on the crystal's structure and ground state.", "The gap in r²SCAN+rVV10 is typically 20 to 30% too narrow, by our tests."], "caution": "Some of these results are doubtful; see the notes after them.", "structure": {"cell": {"a": 8.131, "b": 8.189, "c": 11.576, "beta": 134.7}, "sites": [["H", "4e", 0.0139, 0.0643, 0.1873], ["H", "4e", 0.1834, 0.6108, 0.7895], ["H", "4e", 0.2919, 0.648, 0.5183], ["H", "4e", 0.3204, 0.1229, 0.111], ["H", "4e", 0.3362, 0.1606, 0.9088], ["H", "4e", 0.4363, 0.7461, 0.8535], ["H", "4e", 0.4465, 0.1415, 0.3381], ["B", "4e", 0.0612, 0.5037, 0.8888], ["B", "4e", 0.0681, 0.6869, 0.9766], ["B", "4e", 0.1457, 0.1648, 0.5187], ["B", "4e", 0.151, 0.6304, 0.1604], ["B", "4e", 0.2026, 0.0865, 0.6894], ["B", "4e", 0.282, 0.5308, 0.1047], ["O", "4e", 0.1218, 0.5009, 0.7966], ["O", "4e", 0.1296, 0.6554, 0.4614], ["O", "4e", 0.2726, 0.204, 0.0289], ["O", "4e", 0.2732, 0.7408, 0.2952], ["O", "4e", 0.381, 0.1547, 0.8495], ["O", "4e", 0.4787, 0.0469, 0.3048]], "relaxed_in": "r²SCAN+rVV10", "starting_structure": "a measured one from the Crystallography Open Database"}, "values": {"sites": {"H1": {"Vzz_1e21_V_per_m2": 1.51, "asymmetry": 0.19, "isotope": "2H", "quadrupole_coupling_size_MHz": 0.105, "highest_NQR_line_MHz": 0.083}, "H2": {"Vzz_1e21_V_per_m2": 1.27, "asymmetry": 0.22, "isotope": "2H", "quadrupole_coupling_size_MHz": 0.088, "highest_NQR_line_MHz": 0.071}, "H3": {"Vzz_1e21_V_per_m2": 3.56, "asymmetry": 0.13, "isotope": "2H", "quadrupole_coupling_size_MHz": 0.246, "highest_NQR_line_MHz": 0.192}, "H4": {"Vzz_1e21_V_per_m2": 3.13, "asymmetry": 0.13, "isotope": "2H", "quadrupole_coupling_size_MHz": 0.216, "highest_NQR_line_MHz": 0.169}, "H5": {"Vzz_1e21_V_per_m2": 3.5, "asymmetry": 0.11, "isotope": "2H", "quadrupole_coupling_size_MHz": 0.242, "highest_NQR_line_MHz": 0.188}, "H6": {"Vzz_1e21_V_per_m2": 3.28, "asymmetry": 0.13, "isotope": "2H", "quadrupole_coupling_size_MHz": 0.227, "highest_NQR_line_MHz": 0.178}, "H7": {"Vzz_1e21_V_per_m2": 3.47, "asymmetry": 0.1, "isotope": "2H", "quadrupole_coupling_size_MHz": 0.239, "highest_NQR_line_MHz": 0.186}, "B1": {"Vzz_1e21_V_per_m2": 1.07, "asymmetry": 0.14, "Vzz_axis": "towards a neighbouring O", "isotope": "11B", "quadrupole_coupling_size_MHz": 1.05, "highest_NQR_line_MHz": 0.527}, "B2": {"Vzz_1e21_V_per_m2": 0.61, "asymmetry": 0.13, "Vzz_axis": "towards a neighbouring O", "isotope": "11B", "quadrupole_coupling_size_MHz": 0.595, "highest_NQR_line_MHz": 0.298}, "B3": {"Vzz_1e21_V_per_m2": 0.5, "asymmetry": 0.42, "Vzz_axis": "towards a neighbouring O", "isotope": "11B", "quadrupole_coupling_size_MHz": 0.495, "highest_NQR_line_MHz": 0.254}, "B4": {"Vzz_1e21_V_per_m2": 0.6, "asymmetry": 0.3, "Vzz_axis": "towards a neighbouring O", "isotope": "11B", "quadrupole_coupling_size_MHz": 0.592, "highest_NQR_line_MHz": 0.301}, "B5": {"Vzz_1e21_V_per_m2": 0.49, "asymmetry": 0.48, "Vzz_axis": "towards a neighbouring O", "isotope": "11B", "quadrupole_coupling_size_MHz": 0.486, "highest_NQR_line_MHz": 0.252}, "B6": {"Vzz_1e21_V_per_m2": 0.37, "asymmetry": 0.25, "Vzz_axis": "at 15° to its shortest bond (to O)", "isotope": "11B", "quadrupole_coupling_size_MHz": 0.362, "highest_NQR_line_MHz": 0.183}, "O1": {"Vzz_1e21_V_per_m2": -13.1, "asymmetry": 0.18, "isotope": "17O", "quadrupole_coupling_size_MHz": 8.09, "highest_NQR_line_MHz": 2.41}, "O2": {"Vzz_1e21_V_per_m2": -12.9, "asymmetry": 0.84, "isotope": "17O", "quadrupole_coupling_size_MHz": 7.98, "highest_NQR_line_MHz": 2.17}, "O3": {"Vzz_1e21_V_per_m2": -11.0, "asymmetry": 0.94, "isotope": "17O", "quadrupole_coupling_size_MHz": 6.84, "highest_NQR_line_MHz": 1.83}, "O4": {"Vzz_1e21_V_per_m2": -12.3, "asymmetry": 0.77, "isotope": "17O", "quadrupole_coupling_size_MHz": 7.62, "highest_NQR_line_MHz": 2.09}, "O5": {"Vzz_1e21_V_per_m2": 11.4, "asymmetry": 0.99, "isotope": "17O", "quadrupole_coupling_size_MHz": 7.04, "highest_NQR_line_MHz": 1.86}, "O6": {"Vzz_1e21_V_per_m2": 11.6, "asymmetry": 0.9, "isotope": "17O", "quadrupole_coupling_size_MHz": 7.2, "highest_NQR_line_MHz": 1.94}}}, "ground_state": {"method": "r²SCAN+rVV10", "program": "dft", "energy_above_hull_meV_per_atom": 251, "magnetic_order": "none"}, "notes_on_the_results": {"notes": ["By Löwdin's projections, B1's p orbital along the axis of Vzz holds 0.63 electrons, and the two across it 0.80 each on average; B2's p orbital along the axis of Vzz holds 0.65 electrons, and the two across it 0.79 each on average; B4's p orbital along the axis of Vzz holds 0.65 electrons, and the two across it 0.78 each on average. These counts move charge from anions to cations, so they compare only between sites with like neighbours, and to about 0.03 electron. In our tests an imbalance of under 0.2 electron followed the gradient poorly.", "Where the asymmetry is near 1, Vzz's sign and axis say little."]}, "run_times": {"this_property": ["r²SCAN+rVV10 single point with electric field gradients (76 atoms, 90 k-points): 27 s on 16 vCPUs (Intel Xeon).", "r²SCAN+rVV10 single point (76 atoms, 90 k-points): 48 s on 16 vCPUs (Intel Xeon).", "Together these used 20 vCPU-minutes."]}}